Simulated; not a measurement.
{"property": "adsorption energy", "adsorbate": "SiMe3(NMe2)", "adsorbate_name": "(dimethylamino)trimethylsilane", "adsorbate_formula": "C5H15NSi", "surface": "bare anatase TiO₂(101)", "series": ["Adsorption of trimethylsilyl compounds, Me3SiX, on bare anatase TiO₂(101), changing the group X", "Adsorption of SiMe3(NMe2) on bare oxides, changing the oxide", "Adsorption of SiMe3(NMe2) on bare TiO₂ and SrTiO₃, changing the form and face"], "definition": "The energy of the slab with one adsorbate, less those of the relaxed clean slab and the free adsorbate, so that a negative one means binding. It has no zero-point, thermal or spin–orbit term.", "method": "Plane-wave PAW DFT, with a dipole correction and Gaussian smearing of 0.01 eV, extrapolated to none. r²SCAN+rVV10 relaxed the slabs at a cutoff of 570 eV with the Γ point. rev-vdW-DF2, RPBE-D3, HSE06-D3 and ωB97M-V are self-consistent single points on those structures, at 510 eV (570 for ωB97M-V). D3 is the dftd3 library's, with zero damping for RPBE and Becke–Johnson damping for HSE06. The free adsorbate is in a box, at Γ, relaxed from a conformer that the learned potential OrbMol chose. The DFT code's cutoffs are the middle of a smooth edge, and its single points have its search for lower electronic states. The slab's runs have no spin, and that with the adsorbate was tested for a magnetic state.", "slab": "The slab was cut from the bulk crystal, with 4 corrugated layers, of which the lowest is held. Its back is bare and relaxed. Its cell has 96 O and 48 Ti, and one adsorbate on one side, which is 0.86 per nm².", "search": "The learned potential PET-MAD with D3 and another learned potential proposed poses from 240 starts and 48 further moves. DFT took a few steps in 10 trials, and went on to relax 4. The search was for the whole molecule, and didn't look for its reactions, whose products may lie much lower. Starts were put in contact, so a barrier may lie between the gas and a structure here.", "known_errors": "Against 25 measured energies of small molecules on bare MgO, TiO₂ and ZnO, r²SCAN+rVV10 passed our check. It missed them by 0.12 eV on average (20% of their mean), always binding too strongly, and changes between like cases by 0.08 eV (23%). The other methods' errors in the energies were 9% in rev-vdW-DF2, 17% in RPBE-D3, 24% in HSE06-D3 and 19% in ωB97M-V. None of those adsorbates had Si, so this case counts as unchecked. In 76 adsorptions of molecules on silicon and, less often, its oxide and nitride, mostly weak ones, the mean differences from our values corrected to CCSD(T) were 8% (0.05 eV) for r²SCAN+rVV10, 10% for rev-vdW-DF2, 12% for ωB97M-V, 15% for RPBE-D3 and 17% for HSE06-D3. In 70 random cases, two searches that were at least as thorough as this one differed by over 0.05 eV in five (by up to 1.2 eV, or about 50%), and in a sixth only one of them found a minimum with the molecule whole. So a lower structure is missed in a few per cent or more. In 25 cases, 1.3 to 2 times the area moved the energy by 0.02 eV on average (1%), and 0.19 at most. In 27 cases on nine crystalline faces, a slab half as thick again moved it by 0.01 eV on average (1%) and 0.08 at most, but on rutile TiO₂(110) the thickness moved it by up to 0.3 eV (12%).", "adsorption_energy_eV": {"r²SCAN+rVV10": -1.25, "rev-vdW-DF2": -1.02, "RPBE-D3": -1.19, "HSE06-D3": -1.37, "ωB97M-V": -1.32}, "agreement": "The 5 functionals agree on the sign. They span 0.35 eV, or 28% of r²SCAN+rVV10's value.", "log10_of_the_desorption_rate_per_s": {"about": "Only an estimate, which takes the binding energy for the barrier. Its prefactor of 1e16 per second is assumed, and could be off by two or three powers of ten. Each 0.1 eV of error in the energy is about another, and r²SCAN+rVV10 mostly binds too strongly, so the true rate is probably higher, and may lie outside the range. A reaction may come first.", "150 °C": {"r²SCAN+rVV10": 1, "range_over_the_functionals": [0, 4]}, "300 °C": {"r²SCAN+rVV10": 5, "range_over_the_functionals": [4, 7]}}, "in_r²SCAN+rVV10": {"geometry": {"about": "A bond here is a distance within 0.4 Å of the sum of two covalent radii, or 0.3 Å with H.", "binding": "Its N is bonded to 1 Ti of the surface.", "bonds_to_the_surface": {"adsorbate N (which had bonds to 2 C and 1 Si) to surface Ti (which had bonds to 5 O)": {"ang": [2.39], "bond_index_ICOBI": [0.31]}}, "height_of_its_lowest_N_over_the_outermost_O_ang": 1.72, "its_most_changed_bonds_free_and_adsorbed_ang": {"Si–N": [[1.735, 1.823]], "C–N": [[1.449, 1.485], [1.449, 1.485]], "Si–C": [[1.869, 1.858], [1.869, 1.878], [1.877, 1.876]]}, "angles_free_and_adsorbed_deg": {"at its bonded N": [[111.6, 120.0, 120.1], [107.3, 108.4, 108.7]]}, "largest_move_in_the_slab_but_for_H_ang": {"Ti": 0.24}, "shortest_distance_to_its_periodic_images_ang": 5.39}, "parts_of_the_energy_eV": {"straining_the_slab": 0.35, "straining_the_adsorbate": 0.34, "between_its_periodic_images_without_the_slab": -0.01, "joining_the_two_in_those_shapes": -1.93}, "rVV10's_term_within_the_whole_eV": -0.56, "bader_charges_e": {"net_on_the_adsorbate's_atoms": 0.12, "at_its_closest_bonds_before_and_after": {"adsorbate N (which had bonds to 2 C and 1 Si)": [-1.51, -1.45], "surface Ti (which had bonds to 5 O)": [2.29, 2.33]}}, "dipole_of_the_free_adsorbate_debye": 0.21, "shift_of_the_vacuum_level_on_adsorption_eV": -0.89, "other_relaxed_structures": [{"binding": "Its N is bonded to 1 Ti of the surface.", "closest_bonds": ["adsorbate N (which had bonds to 2 C and 1 Si) to surface Ti (which had bonds to 5 O), 2.43 Å"], "energy_from_the_same_zero_eV": -1.15}, {"binding": "No atom of it is within bonding distance of the surface, and it has no ordinary hydrogen bond.", "energy_from_the_same_zero_eV": -0.77}], "structure": {"about": "In Å, from the slab's nearest atom, with z along the outward normal.", "cell_ang": [[11.325, 0.0, 0.0], [0.0, 10.247, 0.0], [0.0, 0.0, 34.0]], "adsorbate": ["Si -3.44 3.62 2.66", "C -3.70 5.45 2.45", "H -3.94 5.72 1.42", "H -4.54 5.75 3.08", "H -2.82 6.02 2.76", "C -4.97 2.63 2.18", "H -5.73 3.30 1.77", "H -5.41 2.18 3.07", "H -4.78 1.82 1.48", "C -3.15 3.32 4.49", "H -2.99 2.27 4.74", "H -4.06 3.63 5.01", "H -2.33 3.91 4.90", "C -0.78 3.73 2.30", "N -1.98 3.04 1.74", "C -1.80 1.59 1.99", "H -0.85 4.80 2.13", "H 0.11 3.36 1.79", "H -0.67 3.52 3.37", "H -2.63 1.03 1.56", "H -1.74 1.38 3.06", "H -0.88 1.25 1.53"], "nearest_atoms_of_the_slab": ["O 0.00 0.00 0.00", "O -3.86 0.01 0.01", "O -1.90 5.21 0.08", "O -5.75 5.13 0.02", "Ti -1.95 3.52 -0.60", "O -0.03 3.00 -0.59", "O -3.84 3.03 -0.62", "Ti -5.73 3.52 -0.84", "O -3.83 6.69 -1.36", "O 1.83 5.12 0.04", "O -1.94 1.58 -1.33", "O -7.61 3.00 -0.60", "O -5.71 1.57 -1.40", "Ti -0.05 1.19 -1.42", "Ti -3.81 1.19 -1.42", "Ti 1.84 3.52 -0.84", "Ti -5.72 6.30 -1.39", "Ti -1.94 6.28 -1.39", "O -5.72 8.14 -0.63", "O -7.60 0.00 0.02", "Ti -3.82 8.65 -0.86", "O -1.94 8.17 -0.62", "Ti -0.06 -1.60 -0.87"]}}, "orbital_levels_from_the_vacuum_eV": {"about": "A thin slab's edges differ from a thick crystal's, and may be those of either face. An empty level within 1.2 eV of the vacuum is left out.", "r²SCAN+rVV10": {"clean_slab_over_the_whole_zone": {"highest_filled": -7.73, "lowest_empty": -4.96}, "free_adsorbate": {"highest_filled": -4.97}, "clean_slab_on_the_mesh": {"highest_filled": -7.85, "lowest_empty": -4.96}, "with_the_adsorbate_on_the_mesh": {"highest_filled": -6.51, "lowest_empty": -4.08, "shares_of_those_on_the_adsorbate": [0.8, 0.0]}}, "HSE06": {"clean_slab_over_the_whole_zone": {"highest_filled": -8.46, "lowest_empty": -4.55}, "free_adsorbate": {"highest_filled": -5.67}, "clean_slab_on_the_mesh": {"highest_filled": -8.58, "lowest_empty": -4.55}, "with_the_adsorbate_on_the_mesh": {"highest_filled": -7.19, "lowest_empty": -3.68, "shares_of_those_on_the_adsorbate": [0.81, 0.0]}}}, "runs_below": "They are those on the slab with its adsorbate, and any that ran out of memory. The references' had like inputs, and are left out with their warnings. The first steps were stopped after six on purpose, which the DFT code can call a failure.", "run_times": ["relaxations with a learned potential, and not DFT (166 atoms): 31 s on one shared H100.", "search for poses with the learned potential PET-MAD-S 1.6.0 and D3 (166 atoms): 2,484 s on 16 vCPUs (AMD EPYC).", "r²SCAN+rVV10 first steps from several poses in the DFT code, 3 runs (166 atoms): 302 to 573 s each on 8 vCPUs (AMD EPYC).", "r²SCAN+rVV10 relaxation, 4 runs (166 atoms): 134 to 314 s each on 8 vCPUs (AMD EPYC).", "run in the DFT code that needed more memory, 3 runs: 225 to 271 s each on 8 vCPUs (AMD EPYC).", "r²SCAN+rVV10 single point, 3 runs (166 atoms): 153 to 255 s each on 16 vCPUs (AMD EPYC).", "rev-vdW-DF2 and RPBE single points (166 atoms): 95 s on 8 vCPUs (AMD EPYC).", "HSE06 single point (166 atoms): 17 s on one H200.", "ωB97M-V single point (166 atoms): 31 s on one H200."]}